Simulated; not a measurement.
{"fragment": "SiC", "formula": "SiC", "face": "IrAl(110)", "about": "Part of a survey of atoms and small clusters of C, B, Si and P, some with N or O, which a precursor or co-reactant might leave in the thermal atomic layer deposition of IrAl on itself. The slab was cut from the crystal at rev-vdW-DF2's lattice (a = 3.006 Å), and is 6.5 Å thick, with its lowest 50% of atoms held and Al and Ir outermost. In rev-vdW-DF2 it had the lowest surface energy, by only 1 to 3%, of 8 endings of 5 low-index faces that aren't polar, each in its smallest cell, at chemical potentials midway between those of the film's equilibria with its two neighbouring solids. In rev-vdW-DF2's tests of this slab with Cl, CO and an adatom, a finer k-mesh than the energies' moved an energy of adsorption by up to 0.04 eV (2.2%), a wider cell (where the site was the same) by 0.02 eV (1.0%), and more held layers by 0.08 eV (4.1%), where the percentages are of those energies' mean size.", "method": "Plane-wave PAW DFT. rev-vdW-DF2 made the structures and vibrations, from starts that learned potentials proposed, and r²SCAN+rVV10, optB88-vdW and RPBE are single points on those structures. optB88-vdW is close kin to rev-vdW-DF2, so their agreement shows little, and RPBE has no dispersion, so it binds large fragments too weakly. A star marks what is adsorbed. Each fragment is alone in its cell on a clean face, where a film that grows is crowded and rough. Energies are electronic, with no zero-point energy unless they say so. The slab is Al32Ir32, with its lowest 32 atoms held, in a cell of 1.02 nm² by 22.5 Å, with a dipole correction. Its k-mesh is 2×2 shifted for structures and 3×3 for energies, which are extrapolated from a Gaussian smearing of 0.2 eV. Each energy had a search for lower electronic states. rev-vdW-DF2's also tested for a magnet, and the other methods have spin only where it found one. Free molecules and solids were relaxed in rev-vdW-DF2 too, in cells and meshes of their own, and each method has one cutoff for them and the slab. Atoms count as bonded within 1.22 times the sum of their covalent radii plus 0.1 Å, and hollows of different stacking aren't told apart. Wavenumbers are with the slab held still, so by the reduced mass the stretch of a bond to one of its atoms is too low, by up to about half where that atom is much the lighter.", "search": "The learned potential PET-MAD relaxed 40 starts, which were made by docking it at random sites. It then tried 16 changes to the lowest. Another learned potential relaxed 48 more starts. DFT relaxed 4 of the proposed structures.", "known_errors": ["Against 9 binding energies of H, O and small molecules on Ru, Rh and Ir, derived from measurements, the mean absolute error was 0.33 eV (29% of the mean size) in rev-vdW-DF2, 0.49 (43%) in r²SCAN+rVV10, 0.33 (29%) in optB88-vdW and 0.29 (25%) in RPBE. In rev-vdW-DF2, all of them were too strong. RPBE's error is mostly that of NH₃ and two alkanes, which it binds too weakly or not at all. In rev-vdW-DF2, 7 differences between them of over 0.2 eV (0.61 on average) were 25% off, and 100% had the right sign. So rev-vdW-DF2 missed our pass mark (0.2 eV and 25%, with differences under 50% off and 85% right in sign). Trends between faces are barely tested. No measured case had a halogen, a precursor or a large ligand, or was on Mo or a compound.", "No measured case had B, Si, P, a bare cluster or a C–C scission, and the error in an energy of formation grows with each atom.", "A random 75 early fragments were searched again, about three times as hard and from another seed. In rev-vdW-DF2 that found a state over 0.1 eV lower (3% of a mean formation energy) in 6 of them, by at most 0.8 eV. The larger ones among them had had about 50 to 65 starts on PET-MAD, where later ones have 112."], "formation_energy_eV": {"reaction": "CH4(g) + SiH4(g) → SiC* + 4 H2(g)", "rev-vdW-DF2": 1.79, "r²SCAN+rVV10": 2.01, "optB88-vdW": 1.88, "RPBE": 2.39, "range": "0.60 eV, 30% of their mean size (0.22 eV without RPBE)", "signs": "agree"}, "in_rev-vdW-DF2": {"bonded": "C to 2 Al and 1 Ir; Si to 2 Al and 1 Ir", "bonds_to_the_slab_Å": {"C1–Ir(s)": [1.95], "C1–Al(s)": [2.12, 2.12], "Si2–Ir(s)": [2.47], "Si2–Al(s)": [2.74, 2.74]}, "own_bonds_Å": {"C1–Si2": 1.8}, "bader_charge_e": -0.9, "bader_charges_e": {"C1": -1.88, "Si2": 0.98}, "work_function_eV": {"clean": 5.22, "with_it": 5.14}, "d_band_centre_of_the_bonded_atoms_when_clean_eV": -1.69, "largest_move_of_a_slab_atom_Å": 0.16, "wavenumbers_cm-1": "129 223 272 436 453 842", "poses_and_their_eV_above_it_on_the_structures_mesh": [["C to 2 Al and 1 Ir; Si to 2 Al and 1 Ir", 0.0], ["C to 1 Al and 2 Ir; Si to 1 Al and 2 Ir", 0.11], ["C to 2 Al and 1 Ir; Si to 1 Al and 2 Ir", 0.17], ["C to 1 Al and 2 Ir; Si to 2 Al and 1 Ir", 0.28]], "structure_Å": "C1 0.00 0.00 1.10; Si2 1.30 -0.92 1.94; Al(s) 1.50 0.96 -0.04; Al(s) -0.40 -1.74 -0.04; Ir(s) -1.21 0.86 -0.17; Ir(s) 2.33 -1.64 -0.19"}, "run_times": ["a search for a fragment's poses with the learned potential PET-MAD (66 atoms): 81 s on 16 vCPUs (AMD EPYC).", "relaxations with a learned potential, and not DFT (66 atoms): 5 s on one shared H100.", "rev-vdW-DF2 relaxation of a slab, 5 runs (64 to 66 atoms): 18 to 144 s each on 16 vCPUs (AMD EPYC, Intel Xeon).", "rev-vdW-DF2 single point on a slab, with a search for lower electronic states, 3 runs (64 to 66 atoms): 18 to 247 s each on 16 vCPUs (AMD EPYC, Intel Xeon).", "r²SCAN+rVV10 single point on a slab, with a search for lower electronic states, 2 runs (64 to 66 atoms): 67 to 182 s each on 16 vCPUs (AMD EPYC, Intel Xeon).", "optB88-vdW single point on a slab, with a search for lower electronic states, 2 runs (64 to 66 atoms): 24 to 46 s each on 16 vCPUs (AMD EPYC).", "RPBE single point on a slab, with a search for lower electronic states, 2 runs (64 to 66 atoms): 18 to 28 s each on 16 vCPUs (AMD EPYC).", "rev-vdW-DF2 force constants of an adsorbate by finite differences in the DFT code (66 atoms): 95 s on 16 vCPUs (AMD EPYC)."]}